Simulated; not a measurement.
{"material": "amorphous Ge₃₀Sn₉Te₆₁", "family": "infrared chalcogenide glasses", "design": {"base": "Te", "second": "Sn", "second_percent": 9, "third": "Ge", "third_percent": 30, "fourth": null, "fourth_percent": 0}, "nominal_atomic_percent": {"Ge": 30.0, "Sn": 9.0, "Te": 61.0}, "method": "One cell of this glass, which learned potentials quenched from the melt and DFT then relaxed. One cell's values scatter about the glass's. The melts were cooled under a load, which was chosen to bring six trial glasses near their measured densities. So fast a quench leaves more disorder than a real glass has, and the composition may really crystallise or unmix. VASP then calculated the cells in r²SCAN+rVV10 at one k-point, without spin. A cell counts as relaxed if no force is over 0.15 eV/Å. A learned potential proposes how the ions follow a strain or a field, and directions in which it slides are pinned. That can leave one cell's modulus a fifth too high. The moduli are Voigt's averages, an upper bound. Neighbours are counted within 0.4 Å of the sum of their covalent radii but not across four-membered rings, and their means are over the atoms. The mean bond length averages each kind of bond's median. The formation energy is from the elements' crystals and molecules, whose runs had their own cutoff and k-meshes, with no correction. The electrons' responses are plain r²SCAN's. The spectrum is of independent electrons on a finer mesh, with the empty bands raised by HSE06's shift. Tauc's line is fitted where α is 100,000 to 400,000 per cm. The index is at 1550 nm, from that spectrum alone. The index leaves out the defects' absorption, below the Tauc gap or under 0.25 eV in r²SCAN. A nearly gapless cell's index can be a fifth from the others'.", "check_against_measurements": {"summary": "Against measurements on chalcogenide films and glasses, this method's mean error, and its root-mean-square error in a change, were: density 3% low and 4% (32 cases, and 1 with no value); Young's modulus 14% low and 20% (32 cases); index 7% high and 11% (18 cases); dielectric constant κ 4% high and 24% (8 cases, and 2 with no value); Tauc gap 22% low and 29% (27 cases). Over amorphous materials of all sorts, they were 1% high and 2% for 50 bond lengths, and 1% high and 13% for 53 coordination numbers. Between like materials the Tauc gap did no better than predicting no change. There were too few cases to judge dielectric constant κ. No formation energy or thermal conductivity was compared.", "properties": {"density": {"bar": "met", "least_change_taken_as_resolved": "10%"}, "Young's modulus": {"bar": "missed, with an error in a change of 20%, against a bar of 13% and 44% for predicting no change", "least_change_taken_as_resolved": "22%"}, "refractive index": {"bar": "missed, with an error in a change of 11%, against a bar of 3.5% and 22% for predicting no change", "least_change_taken_as_resolved": "13%"}, "mean bond length": {"bar": "missed, with an error in a change of 2.7% among films, against a bar of 2% and 22% for predicting no change", "least_change_taken_as_resolved": "4%"}, "mean coordination number": {"bar": "missed, with an error in a change of 13% (15% among films), against a bar of 10% and 69% for predicting no change", "least_change_taken_as_resolved": "17%"}}, "failed": {"Tauc gap, between like materials": "an error in a change of 29%, against a bar of 9% and 24% for predicting no change"}}, "atoms_in_the_cell": {"Ge": 30, "Sn": 9, "Te": 61}, "density_g_per_cm3": 5.659, "youngs_modulus_gpa": 28.568, "mean_coordination": 2.82, "mean_bond_length_angstrom": 2.799, "formation_energy_ev_per_atom": 0.016, "bulk_modulus_gpa": 21.583, "shear_modulus_gpa": 11.165, "failures": [], "structure_from_the_learned_potential": {"cubic_cell_side_angstrom": 14.683, "positions_angstrom": {"Ge": [[2.646, 1.611, 0.442], [6.254, 10.757, 6.441], [3.183, 6.35, 3.647], [5.342, 7.37, 6.31], [0.939, 8.542, 12.169], [9.271, 7.726, 6.331], [6.064, 0.888, 2.509], [2.975, 0.557, 11.619], [14.454, 7.917, 8.438], [0.13, 10.086, 5.355], [4.423, 3.145, 8.682], [13.065, 9.838, 1.937], [10.273, 0.917, 5.533], [12.26, 10.047, 12.313], [2.588, 4.415, 7.292], [13.437, 1.933, 14.544], [10.923, 11.678, 4.558], [4.532, 6.392, 0.42], [2.981, 14.31, 8.136], [3.362, 13.267, 4.489], [0.746, 13.245, 0.558], [5.776, 12.236, 0.468], [11.121, 3.534, 12.022], [8.024, 3.719, 10.102], [8.919, 11.456, 13.704], [9.915, 0.394, 9.964], [11.557, 13.96, 12.024], [11.746, 5.572, 0.641], [6.295, 14.438, 9.09], [2.036, 9.475, 0.908]], "Sn": [[5.425, 3.504, 13.654], [11.876, 7.617, 5.173], [8.765, 8.011, 14.504], [8.681, 3.408, 1.939], [14.52, 1.213, 6.641], [13.837, 4.358, 4.051], [0.487, 12.451, 10.63], [12.144, 13.989, 1.932], [10.882, 3.503, 7.32]], "Te": [[4.799, 0.526, 6.531], [12.762, 1.576, 8.781], [0.922, 13.3, 6.867], [9.282, 9.502, 12.03], [8.903, 1.984, 12.012], [3.756, 5.288, 10.361], [10.376, 5.052, 9.788], [2.96, 8.862, 10.58], [10.932, 5.294, 3.128], [3.275, 13.901, 14.299], [13.464, 12.176, 4.289], [8.274, 1.747, 8.168], [12.695, 9.648, 7.12], [1.729, 11.851, 2.682], [5.476, 5.277, 4.347], [2.397, 6.878, 6.098], [13.916, 4.469, 14.257], [4.042, 2.546, 2.426], [9.671, 13.682, 3.456], [13.404, 7.72, 10.959], [6.624, 5.556, 11.764], [1.599, 2.923, 5.327], [1.935, 1.754, 9.23], [6.959, 5.976, 2.063], [9.657, 5.041, 13.806], [10.643, 9.513, 3.143], [9.838, 11.417, 6.926], [11.371, 12.223, 14.242], [1.662, 7.013, 14.094], [5.795, 7.972, 13.292], [2.397, 3.128, 13.051], [0.452, 1.153, 1.8], [1.345, 10.189, 8.82], [13.116, 5.396, 6.763], [4.123, 8.417, 2.334], [5.493, 1.492, 11.312], [5.726, 13.009, 3.085], [7.887, 10.641, 1.23], [12.291, 11.951, 10.301], [7.409, 8.982, 4.85], [11.377, 13.956, 7.535], [1.025, 5.18, 9.28], [7.467, 13.071, 6.539], [12.097, 8.094, 0.024], [3.782, 10.866, 5.731], [1.725, 4.987, 2.086], [0.312, 10.905, 13.168], [8.673, 8.312, 8.848], [7.253, 13.233, 12.765], [6.372, 5.347, 7.936], [14.408, 8.089, 3.496], [8.491, 5.19, 6.051], [4.01, 12.789, 9.945], [10.982, 1.566, 0.52], [7.35, 1.181, 0.312], [14.001, 0.451, 12.461], [12.722, 1.484, 4.409], [7.472, 2.011, 4.36], [6.202, 9.532, 8.761], [4.065, 10.51, 14.015], [8.373, 12.82, 10.191]]}}, "structure_relaxed_by_dft": {"cubic_cell_side_angstrom": 14.793, "positions_angstrom": {"Ge": [[2.682, 1.55, 0.354], [6.165, 10.833, 6.524], [3.104, 6.273, 3.653], [5.242, 7.271, 6.418], [0.993, 8.687, 12.28], [9.151, 7.632, 6.357], [6.153, 0.713, 2.48], [3.274, 0.707, 11.613], [14.621, 8.189, 8.54], [14.771, 10.158, 5.522], [4.33, 3.264, 8.918], [13.05, 9.87, 2.03], [10.369, 0.859, 5.438], [12.379, 10.12, 12.39], [2.652, 4.676, 7.362], [13.53, 1.973, 14.614], [10.966, 11.695, 4.574], [4.612, 6.377, 0.49], [2.992, 14.609, 8.182], [3.272, 13.516, 4.551], [0.711, 13.37, 0.648], [5.778, 12.395, 0.417], [11.271, 3.684, 12.027], [8.032, 3.571, 10.124], [8.99, 11.563, 13.752], [10.169, 0.407, 10.027], [11.69, 14.074, 12.17], [11.771, 5.575, 0.627], [6.462, 14.499, 8.8], [2.019, 9.467, 0.977]], "Sn": [[5.602, 3.18, 13.727], [11.859, 7.566, 5.321], [8.943, 8.112, 14.703], [8.692, 3.327, 1.911], [14.577, 1.259, 6.505], [14.035, 4.566, 4.3], [0.521, 12.685, 10.889], [12.235, 14.078, 1.864], [11.078, 3.57, 7.347]], "Te": [[4.833, 0.929, 6.707], [12.943, 1.594, 8.756], [0.999, 13.514, 6.838], [9.432, 9.522, 12.155], [9.117, 1.982, 12.073], [3.898, 5.548, 10.484], [10.376, 5.065, 9.809], [2.924, 9.063, 10.596], [11.056, 5.157, 3.127], [3.207, 13.925, 14.298], [13.509, 12.208, 4.29], [8.544, 1.658, 8.174], [12.609, 9.678, 7.235], [1.663, 12.005, 2.814], [5.394, 5.18, 4.493], [2.31, 7.066, 6.075], [13.977, 4.521, 14.367], [4.149, 2.386, 2.357], [9.755, 13.729, 3.393], [13.566, 7.825, 11.05], [6.624, 5.444, 12.083], [1.723, 3.017, 5.457], [1.887, 1.81, 9.531], [6.975, 5.894, 2.262], [9.693, 5.154, 13.82], [10.631, 9.457, 3.254], [9.872, 11.588, 6.997], [11.492, 12.248, 14.397], [1.737, 7.114, 14.195], [5.893, 8.01, 13.521], [2.6, 3.158, 13.065], [0.451, 1.209, 1.764], [1.31, 10.55, 8.948], [13.321, 5.531, 7.102], [4.113, 8.354, 2.371], [5.718, 1.811, 10.968], [5.585, 12.995, 3.081], [7.92, 10.784, 1.178], [12.468, 12.08, 10.427], [7.222, 8.914, 4.965], [11.527, 14.049, 7.476], [1.05, 5.311, 9.354], [7.484, 13.112, 6.383], [12.346, 8.061, 0.063], [3.717, 11.045, 5.74], [1.532, 4.966, 2.088], [0.288, 11.041, 13.329], [8.656, 8.377, 8.851], [7.277, 13.172, 12.545], [6.34, 5.319, 8.205], [14.41, 8.146, 3.656], [8.381, 5.061, 6.227], [4.095, 12.97, 9.851], [11.079, 1.564, 0.47], [7.548, 0.828, 0.347], [14.129, 0.556, 12.499], [12.84, 1.68, 4.308], [7.538, 1.952, 4.308], [6.209, 9.698, 8.882], [4.156, 10.485, 14.252], [8.721, 12.85, 10.209]]}}, "run_times": ["melt and quench on a learned NEP in LAMMPS, and an anneal on PET-MAD-S 1.6, 6 runs (100 atoms): 1,026 to 1,368 s each on 4 vCPUs (AMD EPYC).", "r²SCAN+rVV10 relaxation in VASP, 6 runs (100 atoms): 540 to 1,854 s each on 16 vCPUs (AMD EPYC, Intel Xeon).", "r²SCAN response to a field in VASP, with no result, 3 runs: 124 to 167 s each on 16 vCPUs (AMD EPYC).", "r²SCAN+rVV10 elastic constants in VASP, 6 runs (100 atoms): 1,029 to 1,962 s each on 16 vCPUs (AMD EPYC).", "HSE06 levels in VASP, 4 runs (100 atoms): 192 to 463 s each on 16 vCPUs (AMD EPYC).", "r²SCAN optical spectrum in VASP, 4 runs (100 atoms): 410 to 949 s each on 16 vCPUs (AMD EPYC, Intel Xeon).", "r²SCAN response to a field in VASP (100 atoms): 8,443 s on 16 vCPUs (AMD EPYC).", "r²SCAN+rVV10 force constants in VASP (100 atoms): 544 s on 16 vCPUs (Intel Xeon)."]}